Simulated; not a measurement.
{"formula": "C2H5N2Cl", "space_group": "Cmc2_1", "property": "refractive index and optical absorption", "method": {"name": "r²SCAN+rVV10 by independent particles, moved to HSE06's gap, without excitons, local fields, phonons or spin–orbit coupling", "program": "dft", "known_error": "In our tests on three crystals of molecules or rare-gas atoms the refractive index was 6 to 9% too high, partly because their relaxed cells are denser than the measured ones."}, "notes": ["Local fields, which are strong in a molecule or a molecular ion, would lower the index most along its bonds, and can halve the birefringence.", "The onsets rest on HSE06's gap, which is too narrow in such crystals, and leave out excitons, which lower a real edge and so take back much of that error, or reverse it. In our two tests, that gap lay 0.3 and 0.4 eV above the measured edge of absorption.", "Coordinates of k are in the reciprocal axes of the conventional cell.", "The remaining notes are on the crystal's structure and ground state.", "In a crystal of molecules, the gap in r²SCAN+rVV10 was typically 35 to 45% narrower than by G₀W₀ in our tests."], "values": {"refractive_index_at_long_wavelengths": 1.64, "electronic_permittivity": 2.68, "refractive_index_at_589_nm": 1.66, "refractive_index_at_589_nm_by_polarisation": {"along a": 1.6, "along b": 1.79, "along c": 1.57}, "birefringence_at_long_wavelengths": 0.209, "birefringence_at_589_nm": 0.221, "abbe_number": 50, "onset_of_direct_absorption_at_1_per_μm_eV": 6.37, "onset_above_band_gap_eV": 0.02, "onset_of_direct_absorption_at_10_per_μm_eV": 6.66, "direct_absorption_at_589_nm_per_μm": 0, "efficiency_of_an_ideal_solar_cell_0.5_μm_thick_by_direct_absorption_percent": 0.0}, "structure": {"cell": {"a": 5.019, "b": 9.057, "c": 9.178}, "sites": [["C", "4a", 0, 0.0407, 0], ["C", "4a", 0, 0.1193, 0.4913], ["H", "4a", 0, 0.2988, 0.6378], ["H", "8b", 0.1695, 0.1481, 0.6944], ["H", "8b", 0.1788, 0.1547, 0.4335], ["N", "4a", 0, 0.1679, 0.0033], ["N", "4a", 0, 0.1844, 0.6393], ["Cl", "4a", 0, 0.4838, 0.2517]], "relaxed_in": "r²SCAN+rVV10", "starting_structure": "a measured one from the Crystallography Open Database"}, "ground_state": {"method": "r²SCAN+rVV10", "program": "dft", "energy_above_hull_meV_per_atom": 218, "magnetic_order": "none"}, "notes_on_the_results": {"notes": ["Every transition is moved up by 1.09 eV, which makes the least direct gap 6.36 eV, as in HSE06. That is also its band gap, to within 0.02 eV.", "The transition across r²SCAN+rVV10's least direct gap, at a point near k = (0, 0.22, 0.01), is weak: its Kane energy 2|p|²/m is 0.32 eV, as a mean over polarisations (0.00 along a, 0.17 along b and 0.80 along c). The first transition at that point whose mean Kane energy is 1 eV or more lies 1.37 eV higher.", "The polarisations' onsets lie close together: their spread, from where one reaches 1 per μm to where all do, is 0.07 eV.", "Up to 13 eV, the mean ε₂, smoothed by 0.1 eV, has peaks of 1.8 at 6.9 eV, 5.8 at 9.3 eV and 3.3 at 11.4 eV.", "The remaining notes are on the crystal's structure and ground state.", "Its volume ends 7% smaller than in the measured structure from which it began. The calculation leaves out thermal and zero-point expansion.", "The crystal's relaxation began in space group P2_1 with 20 atoms in the primitive cell, and ended within 0.03 Å of the higher symmetry of space group Cmc2_1."]}, "run_times": {"this_property": ["HSE06 single point with band energies (20 atoms, 24 k-points, bands at 7 k-points): 14 s on 16 vCPUs (AMD EPYC).", "r²SCAN+rVV10 single point with independent-particle optics (20 atoms, 108 k-points, 81 bands, k·p interpolation between the k-points): 20 s on 16 vCPUs (AMD EPYC).", "r²SCAN+rVV10 single point with independent-particle optics (20 atoms, 108 k-points, 1 k-point for the optics, 34 empty bands): 17 s on 16 vCPUs (AMD EPYC).", "Together these used 14 vCPU-minutes."]}}